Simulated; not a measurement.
{"material": "amorphous Al₆₈Ti₂₅Hf₇ oxide", "family": "optical oxide films and glasses", "design": {"base": "Al", "second": "Ti", "second_percent": 25, "third": "Hf", "third_percent": 7, "fourth": null, "fourth_percent": 0}, "nominal_atomic_percent": {"Al": 25.56, "Hf": 2.63, "O": 62.41, "Ti": 9.4}, "method": "The learned potential PET-MAD-S 1.6 cooled 6 melts of about 102 atoms (starting temperature 3100 to 3600 K) at 68 to 79 K/ps, with its pressure corrected to DFT's, to 45% of their starting temperature, and then to 300 K in a few ps. r²SCAN+rVV10 then relaxed each glass's atoms and volume at 0 K. Springs kept the hot anions from pairing. So fast a quench leaves more disorder than a real glass has, and the composition may really crystallise or unmix. VASP then calculated the cells in r²SCAN+rVV10 at one k-point, without spin. A cell counts as relaxed if no force is over 0.15 eV/Å. A learned potential proposes how the ions follow a strain or a field, and directions in which it slides are pinned. That can leave one cell's modulus a fifth too high. The moduli are Voigt's averages, an upper bound. Neighbours are counted within 1.32 times the cation's usual distance to its three nearest anions, and their means are over the cations. The mean bond length averages each kind of bond's median. The formation energy is from the elements' crystals and molecules, whose runs had their own cutoff and k-meshes, with no correction. The electrons' responses are plain r²SCAN's. The spectrum is of independent electrons on a finer mesh, with the empty bands raised by HSE06's shift. Tauc's line is fitted where α is 30,000 to 200,000 per cm, and no gap is given where it ends well below the cells' lowest transitions. The index is at 633 nm, from ε∞ in a finite field, with that spectrum's dispersion.", "check_against_measurements": {"summary": "Against measurements on dense films and bulk glasses of oxides and oxynitrides, this method's mean error, and its root-mean-square error in a change, were: density 1% low and 5% (45 cases); Young's modulus 18% low and 21% (29 cases); index 1% high and 3% (34 cases); dielectric constant κ 3% low and 37% (76 cases); Tauc gap 13% low and 23% (31 cases, and 1 with no value). Over amorphous materials of all sorts, they were 1% high and 2% for 50 bond lengths, and 1% high and 13% for 53 coordination numbers. No formation energy or thermal conductivity was compared.", "properties": {"density": {"bar": "met", "least_change_taken_as_resolved": "12%"}, "Young's modulus": {"bar": "missed, with an error in a change of 21% (23% among films), against a bar of 11% and 64% for predicting no change", "least_change_taken_as_resolved": "26%"}, "refractive index": {"bar": "missed, with an error in a change of 4.1% among films, against a bar of 3.5% and 19% for predicting no change", "least_change_taken_as_resolved": "7%"}, "dielectric constant κ": {"bar": "missed, with an error in a change of 37% (45% among films), against a bar of 15% and 90% for predicting no change", "least_change_taken_as_resolved": "57%"}, "Tauc gap": {"bar": "missed, with an error in a change of 23%, against a bar of 9% and 39% for predicting no change", "least_change_taken_as_resolved": "26%"}, "mean bond length": {"bar": "missed, with an error in a change of 2.7% among films, against a bar of 2% and 22% for predicting no change", "least_change_taken_as_resolved": "4%"}, "mean coordination number": {"bar": "missed, with an error in a change of 13% (15% among films), against a bar of 10% and 69% for predicting no change", "least_change_taken_as_resolved": "17%"}}}, "density_g_per_cm3": {"mean": 3.974, "standard_error": 0.067, "cells": 6}, "youngs_modulus_gpa": {"mean": 156.91, "standard_error": 5.162, "cells": 6}, "refractive_index": {"mean": 1.906, "standard_error": 0.015, "cells": 4}, "static_dielectric_constant": {"mean": 13.4, "standard_error": 1.379, "cells": 4}, "tauc_gap_ev": {"mean": 4.253, "standard_error": 0.116, "cells": 4}, "mean_coordination": {"mean": 5.031, "standard_error": 0.042, "cells": 6}, "mean_bond_length_angstrom": {"mean": 1.875, "standard_error": 0.004, "cells": 6}, "formation_energy_ev_per_atom": {"mean": -3.278, "standard_error": 0.003, "cells": 6}, "reuss_lower_bound_on_youngs_modulus_gpa": 146.63, "neighbours": {"Al": {"O": {"number": 4.705, "median_distance_angstrom": 1.812}}, "Hf": {"O": {"number": 6.5, "median_distance_angstrom": 2.101}}, "O": {"Al": {"number": 1.932, "median_distance_angstrom": 1.812}, "Hf": {"number": 0.274, "median_distance_angstrom": 2.101}, "Ti": {"number": 0.826, "median_distance_angstrom": 1.947}}, "Ti": {"O": {"number": 5.509, "median_distance_angstrom": 1.947}}}, "spectrum": {"note": "Near and below the gap it includes the defect states that so fast a quench leaves.", "photon_energy_ev": [3.3, 3.8, 4.3, 4.8, 5.3, 5.8, 6.3, 6.8, 7.3], "epsilon_2": [0.0, 0.0, 0.041, 0.346, 1.048, 1.844, 2.33, 2.44, 2.426]}, "notes_on_the_results": {"remarks": ["HSE06's highest filled and lowest empty levels at Γ, which may be a defect's, lie 4.08, 4.44, 3.86, 4.10 eV apart in the cells. It puts the six levels on each side of the gap 1.28 eV further apart, on average, than r²SCAN does.", "Tauc's line is fitted to the cells' mean r²SCAN spectrum of independent electrons, raised by that much, where α is 30,000 to 200,000 cm⁻¹. α first reaches 10,000 cm⁻¹ at 4.45 eV and 100,000 cm⁻¹ at 5.20 eV.", "The cells' own indices are 1.946, 1.878, 1.913, 1.889, and those cells' mean density is 3.941 g/cm³."]}, "run_times": ["melt and quench on the learned potential PET-MAD-S 1.6 (with VASP's single points, to correct its pressure), 6 runs (101 to 104 atoms): 6,626 to 7,128 s each on 4 vCPUs (AMD EPYC).", "r²SCAN+rVV10 relaxation in VASP, 6 runs (101 to 104 atoms): 387 to 1,694 s each on 16 vCPUs (AMD EPYC).", "r²SCAN response to a field in VASP, 4 runs (101 to 104 atoms): 591 to 1,176 s each on 16 vCPUs (AMD EPYC, Intel Xeon).", "r²SCAN+rVV10 force constants in VASP, 4 runs (101 to 104 atoms): 443 to 758 s each on 16 vCPUs (AMD EPYC, Intel Xeon).", "r²SCAN+rVV10 elastic constants in VASP, 6 runs (101 to 104 atoms): 734 to 1,424 s each on 16 vCPUs (AMD EPYC, Intel Xeon).", "HSE06 levels in VASP, 4 runs (101 to 104 atoms): 191 to 218 s each on 16 vCPUs (AMD EPYC).", "r²SCAN optical spectrum in VASP, 4 runs (101 to 104 atoms): 440 to 710 s each on 16 vCPUs (AMD EPYC, Intel Xeon)."]}